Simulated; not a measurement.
{"formula": "Pr3Mn2Sb3O14", "space_group": "R-3m", "property": "effective masses", "method": {"name": "r²SCAN+U without spin–orbit coupling or phonons, as the bare bands' conductivity masses, averaged over each edge's carriers at 300 K", "program": "Our DFT code and BoltzTraP2 26.3.1"}, "notes": ["A carrier's mass is the harmonic mean over directions.", "The distance to the next band is the least at one k-point, among the states within 0.1 eV of the edge.", "A density-of-states mass is that of one band with both spins which would hold as many carriers.", "Real 4f levels, which are left out, can lie within the gap, and then take the place of a band edge.", "The moments are held in their order, which a real crystal may have lost at 300 K. Another order, even of nearly the same energy, can halve or double a heavy mass.", "These masses can depend strongly on the U, and with the same U two codes differed by a quarter in one of our tests. Real carriers in such a crystal may hop as small polarons, which are left out.", "The remaining notes are on the crystal's structure and ground state.", "Pr is calculated as trivalent, with its 4f electrons held in the core, so their moment and levels are left out. Its PAW file is pslibrary's, regenerated with an added f projector that was set by agreement with VASP.", "Pr's filled 4f level can really lie above the anions' bands, and narrow the gap greatly.", "In our tests on oxides of divalent Mn or Ni, the gap in r²SCAN with a U was mostly too narrow, by up to 1.8 eV.", "The ground state's values with spin–orbit coupling are our DFT code's without it, plus the changes that VASP finds in r²SCAN+U, since our DFT code can't add it with our PAW files that hold 4f electrons in the core.", "r²SCAN+U can choose the wrong magnetic order, or give one to a crystal that really has none."], "caution": "Some of these results are doubtful; see the notes after them.", "values": {"electron_mass_mₑ": 0.42, "electron_masses_by_direction_mₑ": {"in the ab plane": 0.4, "along c": 0.45}, "electron_density_of_states_mass_mₑ": 0.26, "effective_density_of_conduction_states_at_300_K_per_cm3": 3.4e+18, "conduction_bottom_at": "Γ", "distance_to_the_next_conduction_band_of_its_spin_eV": 1.5, "distance_to_the_conduction_bottom_of_the_other_spin_eV": 0.09, "hole_mass_mₑ": 8.1, "hole_masses_by_direction_mₑ": {"in the ab plane": 13, "along c": 4.7}, "hole_density_of_states_mass_mₑ": 10, "effective_density_of_valence_states_at_300_K_per_cm3": 8.1e+20, "valence_top_at": "Γ", "distance_to_the_next_valence_band_of_its_spin_eV": 0.0, "distance_to_the_valence_top_of_the_other_spin_eV": 0.63}, "structure": {"cell": {"a": 7.544, "c": 17.688}, "sites": [["Pr", "9d", 0.5, 0, 0.5], ["Mn", "3a", 0, 0, 0], ["Mn", "3b", 0, 0, 0.5], ["Sb", "9e", 0.5, 0, 0], ["O", "6c", 0, 0, 0.1133], ["O", "18h", 0.1314, 0.8686, 0.686], ["O", "18h", 0.1477, 0.8523, 0.4422]], "relaxed_in": "r²SCAN+U (U = 1.7 eV on Mn)", "starting_structure": "a calculated one from the Materials Project"}, "ground_state": {"method": "r²SCAN+U", "program": "our DFT code", "energy_above_hull_meV_per_atom": 0, "magnetic_order_without_4f_moments": "ferrimagnetic", "kind_of_order_is_decided_in_this_method": false}, "notes_on_the_results": {"notes": ["Two bands of one spin meet at the valence top.", "The remaining notes are on the crystal's structure and ground state.", "The magnetic order is undecided, since the lowest states are too close to rank with confidence."], "on_the_method": {"known_error": "We have no test on magnets or on bands as narrow as its holes', whose masses depend strongly on the functional and the U, and whose real carriers often hop as small polarons."}}, "run_times": {"this_property": ["Our DFT code, r²SCAN+U single point with band energies, 7 runs (22 atoms, 6×6×6 k-mesh, spin-polarised): from 16 s (bands at 1 k-point) to 60 s (bands at 320 k-points) on 16 vCPUs (AMD EPYC), summing to 3.9 min.", "BoltzTraP2, band interpolation and Boltzmann transport (22 atoms, 4 bands, 323 irreducible k-points): 12 s on 4 vCPUs (AMD EPYC).", "Together these used 64 vCPU-minutes."]}}